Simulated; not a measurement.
{"formula": "In7AlSb8", "space_group": "F-43m", "property": "band gap's change with temperature", "method": {"name": "the non-adiabatic theory of Allen, Heine and Cardona, with r²SCAN's electrons and harmonic phonons from displaced atoms in a supercell, and a learned potential's thermal expansion", "program": "VASP 6.6.1, with our DFT code for the Born charges, the electronic permittivity and the expansion's effect on the gap; UPET 0.3.1 for the learned potentials; phonopy 4.13.0 to test the phonons; and our own scripts for the force constants, the longest polar waves, Fröhlich's estimate and the expansion", "known_error": "In our tests on tetrahedral group IV, III–V and II–VI semiconductors, 12 slopes near 300 K were typically 12% off measurement, mostly too gentle, and 15 zero-point shifts 40% off (most against the values in Miglio et al., arXiv:2011.12765), mostly too large in size, but other crystals may err far more: in LiH the method missed nearly all of the gap's measured fall from 0 to 300 K."}, "notes": ["Each shift, and each change of the cell, is from the static crystal, whose atoms are at rest. A band edge's shift is positive upward in energy. The edges' wave vectors are the ground state's, and a real or warm crystal may order its valleys otherwise. Excitons, spin–orbit coupling and the phonons' anharmonicity are left out.", "The thermal expansion is by the quasi-harmonic approximation to first order, in the learned potential PET-OMAD, on a structure that the potential relaxed and DFT didn't. Its strains are put on the cell that is given, and DFT gives their effect on the gap.", "Such potentials' expansions are typically 10 to 20% off measurement, and sometimes far more.", "The phonons were calculated in one supercell, of 64 atoms and with one wave vector for its electrons, and interpolated to a mesh of 8×8×8, with a correction for longer polar waves.", "With Sb, spin–orbit coupling can change an edge and its shift.", "The vibrations are calculated without rVV10, in the cell that was relaxed with it.", "Fröhlich's binding, αħω, is what the field of the polar phonons alone would give a carrier at its band edge, and is only for comparison. Its mass is the square of the mean of √m over directions and over the edge's bands, a polar phonon's energy from the edge.", "The gap at 300 K is the ground state's gap without spin–orbit coupling plus the shift, so it has that gap's error.", "The remaining notes are on the crystal's structure and ground state.", "The ground state's two gaps alone don't show whether spin–orbit coupling has inverted the bands.", "With spin–orbit coupling a gap in r²SCAN+rVV10 is usually too narrow, unless the bands are inverted, so it needn't be nearer the real one than the gap without."], "caution": "Some of these results are doubtful; see the notes after them.", "structure": {"cell": {"a": 12.947}, "sites": [["In", "4a", 0, 0, 0], ["In", "24g", 0.0008, 0.25, 0.25], ["Al", "4b", 0.5, 0.5, 0.5], ["Sb", "16e", 0.3792, 0.3792, 0.3792], ["Sb", "16e", 0.875, 0.875, 0.875]], "relaxed_in": "r²SCAN+rVV10", "starting_structure": "an ordered model of a disordered alloy, made by putting other elements into a structure from the Materials Project or the Crystallography Open Database and relaxing it with the learned potential PET-OMat"}, "values": {"slope_at_300_K_meV_per_K": -0.3, "zero_point_shift_meV": -37, "shift_at_300_K_meV": -102, "change_from_0_to_300_K_meV": -65, "band_gap_at_300_K_in_r²SCAN+rVV10_eV": 0.24, "by_vibrations_at_a_fixed_lattice": {"slope_at_300_K_meV_per_K": -0.19, "zero_point_shift_meV": -18, "shift_at_300_K_meV": -63}, "by_thermal_expansion": {"slope_at_300_K_meV_per_K": -0.11, "zero_point_shift_meV": -19, "shift_at_300_K_meV": -39}, "valence_edge_at_a_fixed_lattice": {"slope_at_300_K_meV_per_K": 0.14, "zero_point_shift_meV": 13, "shift_at_300_K_meV": 48}, "conduction_edge_at_a_fixed_lattice": {"slope_at_300_K_meV_per_K": -0.04, "zero_point_shift_meV": -5, "shift_at_300_K_meV": -15}, "frohlich_coupling": {"hole": 0.12, "electron": 0.031}, "frohlich_binding_meV": {"hole": 3, "electron": 1}, "frohlich_mass_m_e": {"hole": 0.34, "electron": 0.024}, "mean_electronic_permittivity": 14.4, "mean_static_permittivity": 16.3, "mean_polar_phonon_meV": 23, "mean_phonon_meV": 16, "rms_displacement_along_one_axis_pm": {"Al": {"0 K": 5.6, "300 K": 11.3}, "In": {"0 K": 4.3, "300 K": 12.4}, "Sb": {"0 K": 4.1, "300 K": 11.3}}, "volume_change_in_a_learned_potential_percent": {"0 K": 0.3, "300 K": 0.62}}, "ground_state": {"method": "r²SCAN+rVV10", "program": "our DFT code", "energy_above_hull_meV_per_atom": 5, "band_gap_eV": 0.34, "band_gap_with_spin_orbit_eV": 0.12, "magnetic_order": "none"}, "notes_on_the_results": {"notes": ["A second learned potential, PET-MAD, gives its own expansion, likewise of a structure that it relaxed, which moves the gap by −15 meV at 0 K and −21 meV at 300 K, with a slope of −0.054 meV/K.", "Halving that mesh moves the shifts at 0 and 300 K by 5 and 1 meV, and the slope by 0.01 meV/K.", "The gap is narrower than any on which the supercell's one wave vector has been tested, so that may screen the vibrations wrongly.", "In VASP's runs for the vibrations, the gap between the wave vectors of the ground state's edges is 0.34 eV before any shift.", "The remaining notes are on the crystal's structure and ground state.", "In r²SCAN+rVV10, a gap as narrow as this crystal's is often half the real one, or less."]}, "run_times": {"this_property": ["Our DFT code, r²SCAN single point (16 atoms, 4×4×4 k-mesh): 19 s on 4 vCPUs (AMD EPYC).", "Our DFT code, r²SCAN DFPT permittivity and Born charges with their ground state (16 atoms, 4×4×4 k-mesh, 7×7×7 k-mesh for the density and further k-points of its own for the field's response): 4.3 min on 4 vCPUs (AMD EPYC 9R45).", "The learned potential PET-OMAD, relaxation, and quasi-harmonic phonons in supercells (16-atom unit cell): 53 s on 4 vCPUs (Intel Xeon).", "Our DFT code, r²SCAN+rVV10 single point, 7 runs (16 atoms, 4×4×4 k-mesh): 16 to 21 s each on 4 vCPUs (AMD EPYC), summing to 2.2 min.", "Our DFT code, r²SCAN+rVV10 single point with band energies, 7 runs (16 atoms, 4×4×4 k-mesh, bands at 8 k-points): 19 to 24 s each on 4 vCPUs (AMD EPYC), summing to 2.4 min.", "The learned potential PET-MAD, relaxation, and quasi-harmonic phonons in supercells (16-atom unit cell): 71 s on 4 vCPUs (Intel Xeon)."]}}